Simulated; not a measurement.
{"formula": "AuIrTe2", "space_group": "R-3m", "property": "Bader charges", "method": {"name": "r²SCAN+rVV10, with Bader's analysis of the density", "program": "our DFT code", "known_error": "In our tests on over 100 crystals, our DFT code's and VASP's mean charges of an element differed by 0.01 e in the median, and by about 0.3 e at most, in perchlorates, where our DFT code's match a calculation with all the electrons."}, "notes": ["A Bader charge is not an oxidation state: in a salt it's usually smaller, and in an alloy it also counts how the atoms share the space.", "Our own script averages the atoms' charges, and gives any maximum of the density on a bond between two like atoms of a non-metal or metalloid to those atoms.", "The values leave out spin–orbit coupling.", "The remaining notes are on the crystal's structure and ground state.", "Without spin–orbit coupling, a narrow gap in r²SCAN+rVV10 of a compound of Sb, Te, Hg or Tl can be too wide as well as too narrow.", "With spin–orbit coupling a gap in r²SCAN+rVV10 is usually too narrow, so it needn't be nearer the real one than the gap without."], "structure": {"cell": {"a": 3.989, "c": 23.327}, "sites": [["Au", "3a", 0, 0, 0], ["Ir", "3b", 0, 0, 0.5], ["Te", "6c", 0, 0, 0.1105]], "relaxed_in": "r²SCAN+rVV10", "starting_structure": "a calculated one from the Alexandria database"}, "values": {"mean_charges_e": {"Au": -0.19, "Ir": -0.31, "Te": 0.25}, "mean_basin_volumes_Å3": {"Au": 34.3, "Ir": 20.2, "Te": 26.4}}, "ground_state": {"method": "r²SCAN+rVV10", "program": "our DFT code", "energy_above_hull_meV_per_atom": 124, "magnetic_order": "none"}, "notes_on_the_results": {"notes": ["The remaining notes are on the crystal's structure and ground state.", "Spin–orbit coupling takes the ground state's density of states at the Fermi level from 0.00 to 0.02 per eV per atom."]}, "run_times": {"this_property": ["Our DFT code, r²SCAN+rVV10 single point with Bader charges (4 atoms, 432 k-points): 12 s on 4 vCPUs (AMD EPYC)."]}}